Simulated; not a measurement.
{"formula": "InGa3N4", "space_group": "P-43m", "property": "point defect", "of": {"defect": "Ga on In's site"}, "method": {"name": "r²SCAN supercell at one k-point, searched from several starting structures in PBEsol, corrected for its size, and set against HSE06's band edges", "program": "VASP 6.6.1, with our DFT code for the band edges and the permittivity, and pydefect 0.10.1 for the correction", "known_error": "This sort of defect wasn't checked systematically, but donors' levels deeper than 0.1 eV were 0.4 eV from measured ones on average, and anion vacancies' 0.6 eV; formation energies were 0.5 eV off for Schottky and Frenkel pairs, nearly all in halides, and a like calculation of neutral oxygen vacancies was 0.8 eV off."}, "notes": ["An electron that might trap itself beside it wasn't sought. Only the nearest neighbours are listed, so longer bonds may be left out.", "The remaining notes are on the crystal's structure and ground state.", "The gap in r²SCAN is typically 20 to 30% too narrow, by our tests."], "caution": "Some of these results are doubtful; see the notes after them.", "structure": {"cell": {"a": 4.623}, "sites": [["In", "1a", 0, 0, 0], ["Ga", "3c", 0, 0.5, 0.5], ["N", "4e", 0.2645, 0.2645, 0.2645]], "relaxed_in": "r²SCAN", "starting_structure": "a calculated one from the Alexandria database"}, "values": {"host_band_gap_eV": 2.14, "stable_charges": [0], "transition_levels": [], "formation_energy_with_fermi_level_at_valence_band_top_eV": {"0": -0.35}, "formation_energy_with_fermi_level_in_mid_gap_eV": -0.35, "growth_for_these_energies": {"chemical_potentials_from_elements_at_0_K_eV": {"Ga": -1.11, "In": 0.0}, "in_equilibrium_with": ["the phases into which the crystal would decompose, in its place", "elemental In", "solid GaN from the Materials Project", "solid InN from the Materials Project"]}}, "ground_state": {"method": "r²SCAN", "program": "our DFT code", "energy_above_hull_meV_per_atom": 55, "magnetic_order": "none"}, "notes_on_the_results": {"notes": ["Its formation energy is below zero at every Fermi level, so either the crystal takes up this defect in bulk, or a competing phase that would limit it isn't listed.", "Charges from +2 to −2 were calculated, in a supercell of 72 atoms whose images lie 10.3 Å apart. There, at one mean-value k-point, away from Γ, VASP relaxed 17 defect structures with PBEsol, and then, with r²SCAN, the best at each charge that the defect held. A relaxation stops, often at its first step in the second functional, once it is predicted to gain under 4 meV more in the first or 8 meV in the second, and that gain is counted. One that runs out of steps may have up to 50 meV left. The size correction (after Kumagai and Oba) uses a static permittivity of 11.0.", "Aligned by the mean electrostatic potential, HSE06's valence-band top lies 0.53 eV below r²SCAN's, and its conduction-band bottom 0.24 eV above r²SCAN's, whose gap is 1.37 eV with the supercell's settings. Unless it is said below, a deep level stays put while those edges move, so its depth changes by that edge's shift.", "The defect is neutral at every Fermi level, with no level in the gap.", "At a charge of 0, it has 4 N at 1.96 Å, where In had 4 N at 2.12 Å.", "By these energies the crystal can't form from N₂ at 1000 K and 1 bar (−1.03 eV for N), so, of the growths that its competing phases allow, the one that needs the least of that gas is taken, whether or not it is the best. These energies put the crystal 55 meV per atom above its competing phases of other formulas, so it is taken as level with them, which narrows the chemical potentials' range or fixes them.", "With the Fermi level at the valence-band top, the formation energy is 1.46 eV at a charge of +2. By these runs that charge is never stable, and in a larger cell the defect may not keep it.", "No growth is in equilibrium with so unstable a crystal. Its own atoms' chemical potentials are on average 0.05 eV higher than those that are used, and one element's may be many times that, which would shift the formation energies, but not the levels."]}, "run_times": {"this_property": ["Our DFT code, r²SCAN single point (8 atoms, 5×5×5 k-mesh): 5 s on 4 vCPUs (Intel Xeon Platinum 8375C).", "Our DFT code, HSE06 single point (8 atoms, 128 k-points): 11 s on 16 vCPUs (AMD EPYC).", "Our DFT code, r²SCAN single point with band energies (8 atoms, 256 k-points, bands at 4 k-points): 3 s on 4 vCPUs (Intel Xeon 6975P-C).", "Our DFT code, r²SCAN DFPT Γ-point phonons, permittivity and Born charges with their ground state (8 atoms, 256 k-points, further k-points of its own for the field's response): 55 s on 4 vCPUs (Intel Xeon 6975P-C).", "pydefect, finite-size charge corrections, 14 runs: 2 s each on 4 vCPUs (AMD EPYC), summing to 28 s.", "Its runs, timed or not, include those on the perfect crystal, and any on an element, but not those behind its hull of competing phases."]}}